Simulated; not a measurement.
{"formula": "SrAg2GaAl", "space_group": "Imm2", "property": "orbital make-up of the electronic states", "method": {"name": "r²SCAN, with Löwdin's projections of the states", "program": "our DFT code", "known_error": "In our tests on 61 crystals, our DFT code and VASP agreed within 0.05 eV on a centre and 1 point on a share nine times in ten, but another choice of orbitals often changes a share by 10 to 60% of itself, and typically moves a centre by 0.1 eV, or by 0.3 for an early metal's d and 0.7 for a metal's p."}, "notes": ["Our DFT code projects the states on free atoms' orbitals, made orthogonal by Löwdin's method, and our own script averages over energy, so counts and shares are approximate.", "A shell's centre is the mean energy of the middle 80% of its filled states, over all its element's atoms, and its marks are the means around their 10% and 90% points. Its count includes its share of the bonds, so a formally empty shell has one too.", "Energies are from the Fermi level, and states are counted down to −12 eV, or −17 for Ga 4s, Ga 4p and Al 3p. A shell may have gaps between its marks, so its centre is a mean and needn't be a level. Weight in a distant band can pull a mark far out, and the centre too.", "Densities of states are of both spins, and are converged to about 5%, except beside narrow peaks and in dips. Those at the Fermi level are averaged over about 0.1 eV, so beside a steep edge they take in its tail.", "The rest of the states lies in shells that aren't named, such as most elements' outer s, or in no orbital, as between the atoms. Most metals' empty p shells aren't projected on, so their neighbours' counts and shares take in part of that weight.", "The empty d shell of Sr is projected on for the shares, and not for the counts.", "The d shell of Sr is wide enough to take in part of the neighbours' states, so its weight at the Fermi level can be too high."], "values": {"filled_shells": {"Ag 4d": {"electrons_per_atom": 9.8, "centre_eV": -5.18, "lower_mark_eV": -5.9, "upper_mark_eV": -4.1}, "Ga 4s": {"electrons_per_atom": 1.3, "centre_eV": -6.55, "lower_mark_eV": -8.4, "upper_mark_eV": -2.0}, "Ga 4p": {"electrons_per_atom": 2.8, "centre_eV": -2.47, "lower_mark_eV": -5.7, "upper_mark_eV": -0.4}, "Al 3p": {"electrons_per_atom": 2.5, "centre_eV": -2.6, "lower_mark_eV": -6.6, "upper_mark_eV": -0.5}}, "states_at_the_fermi_level_per_eV_per_atom": 0.34, "mean_states_per_eV_per_atom_in_ranges_from_the_fermi_level": {"−1.5 to 0 eV": 0.43, "−0.3 to 0 eV": 0.34, "0 to 0.3 eV": 0.41, "0 to 1.5 eV": 0.37}, "shares_at_the_fermi_level_percent": {"Ga 4p": 29, "Sr 4d": 24, "Al 3p": 22, "Ag 4d": 7, "Ga 4s": 2, "the rest": 16}, "states_at_the_fermi_level_per_eV_per_atom_of_its_element": {"Sr 4d": 0.41, "Ag 4d": 0.055, "Ga 4s": 0.039, "Ga 4p": 0.49, "Al 3p": 0.37}}, "structure": {"cell": {"a": 4.443, "b": 4.542, "c": 10.969}, "sites": [["Sr", "2a", 0, 0, 0], ["Ag", "2a", 0, 0, 0.3839], ["Ag", "2b", 0, 0.5, 0.7347], ["Ga", "2a", 0, 0, 0.6211], ["Al", "2b", 0, 0.5, 0.2492]], "relaxed_in": "r²SCAN", "starting_structure": "a calculated one from the Alexandria database"}, "ground_state": {"method": "r²SCAN", "program": "our DFT code", "energy_above_hull_meV_per_atom": 55, "magnetic_order": "none"}, "notes_on_the_results": {"notes": ["Within 1.5 eV of the Fermi level the density of states, per eV and atom and averaged over about 0.1 eV, is highest (0.50) at −1.35 eV. Within 1.5 eV of the Fermi level it is lowest (0.31) at the upper end of that range."]}, "run_times": {"this_property": ["Our DFT code, r²SCAN single point with density of states, 2 runs (5 atoms, 9×9×9 k-mesh, 16×16×16 k-mesh for the density of states): 20 to 28 s each on 16 vCPUs (AMD EPYC).", "Of these, the runs added for the analysis of the shells (methods run: r²SCAN) used 5.3 vCPU-minutes.", "Of these, the runs added for the analysis of the Fermi level (methods run: r²SCAN) used 7.5 vCPU-minutes.", "A calculation may also rest on runs that weren't added for it."]}}